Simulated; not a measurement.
{"formula": "SrRhPdBi2", "space_group": "P2_1/m", "property": "Bader charges", "method": {"name": "r²SCAN+rVV10, with Bader's analysis of the density", "program": "our DFT code", "known_error": "In our tests on over 100 crystals, our DFT code's and VASP's mean charges of an element differed by 0.01 e in the median, and by about 0.3 e at most, in perchlorates, where our DFT code's match a calculation with all the electrons."}, "notes": ["Sites are numbered by element in the order of the structure's list, and are given only where an element's atoms differ by 0.05 e or more.", "A Bader charge is not an oxidation state: in a salt it's usually smaller, and in an alloy it also counts how the atoms share the space.", "Our own script averages the atoms' charges, and gives any maximum of the density on a bond between two like atoms of a non-metal or metalloid to those atoms.", "Electrons between the atoms, as in an electride, count as an atom's unless the density has a maximum there.", "The values leave out spin–orbit coupling."], "structure": {"cell": {"a": 4.884, "b": 4.805, "c": 10.399, "beta": 92.03}, "sites": [["Sr", "2e", 0.2389, 0.25, 0.2438], ["Rh", "2e", 0.2615, 0.25, 0.6195], ["Pd", "2e", 0.8107, 0.25, 0.0013], ["Bi", "2e", 0.2924, 0.25, 0.8751], ["Bi", "2e", 0.7526, 0.25, 0.5015]], "relaxed_in": "r²SCAN+rVV10", "starting_structure": "a calculated one from the Open Quantum Materials Database"}, "values": {"mean_charges_e": {"Sr": 1.42, "Rh": -0.81, "Pd": -0.62, "Bi": 0.0}, "charges_of_unlike_sites_e": {"Bi1": -0.03, "Bi2": 0.03}, "mean_basin_volumes_Å3": {"Sr": 20.0, "Rh": 23.8, "Pd": 22.8, "Bi": 27.7}}, "ground_state": {"method": "r²SCAN+rVV10", "program": "our DFT code", "energy_above_hull_meV_per_atom": 18, "magnetic_order": "none"}, "run_times": {"this_property": ["Our DFT code, r²SCAN+rVV10 single point with Bader charges (10 atoms, 360 k-points): 24 s on 16 vCPUs (AMD EPYC)."]}}